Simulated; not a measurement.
{"formula": "C7H4AsF7N4S3", "space_group": "P-1", "property": "effective masses", "method": {"name": "r²SCAN+rVV10 without spin–orbit coupling or phonons, as the bare bands' conductivity masses, averaged over each edge's carriers at 300 K", "program": "The DFT code and BoltzTraP2 26.3.1"}, "notes": ["A carrier's mass is the harmonic mean over directions.", "The distance to the next band is the least at one k-point, among the states within 0.1 eV of the edge.", "Values are capped at 50 mₑ. A heavier mass is only rough, and the interpolation's noise can make it far too light.", "Coordinates of k are in the reciprocal axes of the conventional cell."], "caution": "The crystal's structure or ground state is in some doubt; see the notes after the results.", "structure": {"cell": {"a": 6.479, "b": 7.763, "c": 14.134, "alpha": 81.27, "beta": 84.83, "gamma": 67.06}, "sites": [["C", "2i", -0.0029, 0.2491, 0.0485], ["C", "2i", 0.0175, 0.7675, 0.0465], ["C", "2i", 0.1592, 0.2309, 0.8898], ["C", "2i", 0.186, 0.2599, 0.0834], ["C", "2i", 0.2092, 0.2684, 0.185], ["C", "2i", 0.3484, 0.2451, 0.9218], ["C", "2i", 0.3621, 0.257, 0.0175], ["H", "2i", 0.1486, 0.2181, 0.8153], ["H", "2i", 0.1647, 0.7808, 0.0697], ["H", "2i", 0.485, 0.2449, 0.8718], ["H", "2i", 0.5096, 0.2649, 0.0436], ["As", "2i", 0.2506, 0.7747, 0.3288], ["N", "2i", 0.0232, 0.3467, 0.2364], ["N", "2i", 0.0684, 0.3498, 0.4268], ["N", "2i", 0.4189, 0.1978, 0.2135], ["N", "2i", 0.4877, 0.8201, 0.5995], ["S", "2i", 0.0759, 0.6022, 0.6637], ["S", "2i", 0.3057, 0.2617, 0.4705], ["S", "2i", 0.415, 0.8542, 0.7066], ["F", "2i", 0.0167, 0.2247, 0.6429], ["F", "2i", 0.1567, 0.9089, 0.2196], ["F", "2i", 0.175, 0.7531, 0.8915], ["F", "2i", 0.1803, 0.9806, 0.3809], ["F", "2i", 0.3207, 0.5689, 0.2757], ["F", "2i", 0.3455, 0.6404, 0.4373], ["F", "2i", 0.4828, 0.225, 0.7005]], "relaxed_in": "r²SCAN+rVV10", "starting_structure": "a measured one from the Crystallography Open Database"}, "values": {"electron_mass_mₑ": 4.6, "electron_masses_by_direction_mₑ": {"at 5° from a": 1.8, "at 6° from the normal to the ac plane": 14, "at 4° from the normal to the ab plane": "over 50"}, "electron_density_of_states_mass_mₑ": 4.8, "effective_density_of_conduction_states_at_300_K_per_cm3": 2.6e+20, "conduction_bottom_at": "Γ", "distance_to_the_next_conduction_band_eV": 0.02, "hole_mass_mₑ": 4.9, "hole_masses_by_direction_mₑ": {"at 12° from [1−10]": 2.5, "along [110]": 5.0, "normal to the ab plane": "over 50"}, "hole_density_of_states_mass_mₑ": 4.5, "effective_density_of_valence_states_at_300_K_per_cm3": 2.4e+20, "valence_top_at": "zone-boundary point k = (0, 0.5, 0)", "distance_to_the_next_valence_band_eV": 0.1}, "ground_state": {"method": "r²SCAN+rVV10", "program": "dft", "energy_above_hull_meV_per_atom": 282, "magnetic_order": "none"}, "notes_on_the_results": {"notes": ["Electrons, whose edge lies at Γ: 1.76 mₑ at 5° from a, 13.6 at 6° from the normal to the ac plane and 81 at 4° from the normal to the ab plane, with a harmonic mean of 4.58. Their density-of-states mass, with all bands and valleys, is 4.76 mₑ. At the edge's own wavevector, the next band lies 0.11 eV higher. Among the states within 0.1 eV of the edge, that vertical distance falls to about 0.02 eV.", "Holes, whose edge lies at the zone-boundary point k = (0, 0.5, 0): 2.45 mₑ at 12° from [1−10], 5.03 along [110] and 2100 normal to the ab plane, with a harmonic mean of 4.94. Their density-of-states mass, with all bands and valleys, is 4.48 mₑ. At the edge's own wavevector, the next band lies 0.21 eV lower. Among the states within 0.1 eV of the edge, that vertical distance falls to about 0.10 eV.", "The remaining notes are on the crystal's structure and ground state.", "In our tests on crystals of molecules, so narrow a gap in r²SCAN+rVV10 was typically 25 to 40% narrower than HSE06's, which may itself be too narrow."], "on_the_method": {"known_error": "We have no test on crystals of molecules or on bands as narrow as its electrons' and holes', whose masses depend strongly on the functional, and whose real carriers often hop as small polarons."}}, "run_times": {"this_property": ["r²SCAN+rVV10 single point with band energies, 4 runs (52 atoms, 18 k-points): from 35 s (bands at 58 k-points) to 2.7 min (bands at 320 k-points) on 16 vCPUs (Intel Xeon), summing to 7.9 min.", "BoltzTraP2, band interpolation and Boltzmann transport (52 atoms, 7 bands, 250 irreducible k-points): 2 s on 4 vCPUs (AMD EPYC).", "Together these used 2.1 vCPU-hours."]}}